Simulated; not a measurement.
{"title": "The residual resistivity of Ta (bcc) with Cu on sites of Ta, 6.0 for each 100 of all its sites", "composition, at.%": {"Ta": 94.0, "Cu": 6.0}, "the perfect crystal": "Ta (bcc), Im-3m (229)", "series": ["The residual resistivity of Ta (bcc) with Cu on sites of Ta", "The residual resistivity of Ta (bcc) with defects, about 6 for each 100 of all the crystal's sites", "The residual resistivity of metals with Cu on sites of the host, about 6 for each 100 of all the crystal's sites"], "method": "The Kubo–Greenwood formula, summed by our own script on the levels and velocities of plane-wave PAW DFT in VASP 6.6.1, in r²SCAN, PBEsol and LDA, all on structures that PBEsol relaxed at 400 eV on 2×2×2 k-points. Each method has one self-consistent run on each cell, on 8 other inequivalent k-points, at 400 eV, with a Gaussian smearing of 0.1 eV and the PBE PAW datasets Cu and Ta. The runs have no spin, and no moments were tried. A periodic cell conducts perfectly by itself, so each one's conductivity, as a mean over directions, was summed with an added scattering rate η of 0.1 to 0.5 eV (a Lorentzian's half width), and fitted to 1/(ρ + aη) + cη. The result is the cells' mean ρ, and the extrapolation is our own. The atoms are at rest, so it leaves out phonons, as well as grain boundaries, surfaces, spin–orbit coupling and localisation beyond the cell.", "structures found by": "Three supercells of different shapes each had 200 Ta sites. In each, 12 random Ta atoms were replaced by Cu. Each cell was shaken and relaxed on the learned potential PET-MAD, and PBEsol then relaxed its atoms and its cell. The disorder is frozen in, and wasn't annealed. We didn't calculate whether the crystal would hold so much, or would hold it in this form, so a real film may instead have other defects, clusters or a second phase.", "our tests": "We compared about 680 of our results with about 3 defects for each 100 sites, in PBEsol, with the dilute limit by another method and program, which they needn't match exactly. In hosts with ample carriers, about 530 defects with no spin gave a median of 0.99 times that limit, with four fifths between 0.78 and 1.22 times, and all between 0.3 and 2.5. Another 70 weak scatterers, whose limit is under 5 µΩ·cm, gave 0.8 to 2.3 times, and 34 that were run with spin 0.2 to 1.9. In semimetals and other hosts with few carriers, 46 gave 0.1 to 3.3 times. That leaves out the cases that we call unresolved and ten whose guests lay in another place, and no larger amount was compared. The functionals share these errors, so their spread is no bound on them.", "lab check": "This method narrowly passed its lab check on crystals. r²SCAN (or PBEsol, for three with moments) was off by a factor of 1.32 on average, where our limit for passing is 1.35, against the measured residual resistivities of 21 crystals with 2 to 26% of vacancies or solutes. It gave 0.6 to 1.3 times the measured value, but 3.5 times for one nitride whose perfect crystal is unstable. It put in the right order all ten pairs that differ only in amount, and whose measured values differ by over 20%. None had interstitials or exchanged atoms, and none was of NiAl, TiN, Ru, Mo, Rh or Ir.", "results": {"r²SCAN": {"the residual resistivity, in µΩ·cm": 28.1, "the same from each cell alone, µΩ·cm": [28.3, 27.9, 28.0], "the same from η of 0.2 to 0.6 eV, µΩ·cm": 28.8, "the same for the perfect crystal, which should give zero, µΩ·cm": 0.0, "states at the Fermi level, per eV and atom": 1.1, "the perfect crystal's states there": 1.2}, "PBEsol": {"the residual resistivity, in µΩ·cm": 26.9, "the same from each cell alone, µΩ·cm": [27.8, 26.8, 26.2], "the same from η of 0.2 to 0.6 eV, µΩ·cm": 27.7, "the same for the perfect crystal, which should give zero, µΩ·cm": 0.0, "states at the Fermi level, per eV and atom": 1.1, "the perfect crystal's states there": 1.3}, "LDA": {"the residual resistivity, in µΩ·cm": 26.7, "the same from each cell alone, µΩ·cm": [28.0, 26.6, 25.4], "the same from η of 0.2 to 0.6 eV, µΩ·cm": 27.4, "the same for the perfect crystal, which should give zero, µΩ·cm": 0.0, "states at the Fermi level, per eV and atom": 1.1, "the perfect crystal's states there": 1.3}}, "the methods' range, as % of their mean": 5, "the resistivity over the number of defects for each 100 of all the sites, µΩ·cm": {"r²SCAN": 4.7, "PBEsol": 4.5, "LDA": 4.5}, "each element's rough share of the states at the Fermi level within the atoms' spheres, in r²SCAN, %": {"Ta": 98, "Cu": 2}, "the relaxed cells, in PBEsol": {"density, g/cm³": 16.8, "the perfect crystal's density, g/cm³": 17.1, "swelling over the perfect crystal with as many sites, % by volume (unsure by 0.5 points or more)": -1.8, "the largest principal strain of any cell against the perfect crystal, at equal volumes, % (unsure by up to 2 points)": 0.4, "rms move of the atoms from their sites, Å": 0.05, "shortest and typical distance from an atom of the first element to the nearest of the second, Å": {"Cu–Cu": [2.69, 3.62], "Cu–Ta": [2.7, 2.76], "Ta–Ta": [2.74, 2.8]}}, "the first cell": {"vectors, Å": [[-3.242, -6.498, -13.017], [3.255, -13.012, 6.513], [-14.652, -1.622, 4.896]], "atoms, Å": [["Cu", -4.87, -17.88, -4.86], ["Cu", -8.13, -17.89, 1.64], ["Cu", -1.6, -14.61, -1.59], ["Cu", -0.04, -13.05, -0.03], ["Cu", -9.78, -9.86, 0.03], ["Cu", -9.77, -6.38, 0.03], ["Cu", -9.71, -13.03, 6.52], ["Cu", -1.65, -4.87, -1.77], ["Cu", 0.0, -9.75, 3.22], ["Cu", -4.93, -8.14, 4.88], ["Cu", -1.67, -4.87, 1.76], ["Cu", -11.35, -4.87, 4.9], ["Ta", -9.74, -19.53, -3.25], ["Ta", -8.13, -17.87, -4.9], ["Ta", -6.48, -16.25, -6.53], ["Ta", -6.49, -19.5, -3.25], ["Ta", -3.25, -16.27, -6.47], ["Ta", -1.62, -14.67, -8.18], ["Ta", -1.61, -17.87, -4.88], ["Ta", -14.67, -14.65, -4.88], ["Ta", -13.0, -12.99, -6.5], ["Ta", -14.67, -17.89, -1.63], ["Ta", -13.03, -16.27, -3.25], ["Ta", -11.38, -14.65, -4.88], ["Ta", -9.78, -13.02, -6.52], ["Ta", -8.11, -11.39, -8.13], ["Ta", -6.51, -9.75, -9.75], ["Ta", -4.88, -8.12, -11.39], ["Ta", -13.0, -19.53, 0.02], ["Ta", -11.38, -17.88, -1.62], ["Ta", -9.75, -16.26, -3.25], ["Ta", -8.12, -14.64, -4.88], ["Ta", -6.5, -13.04, -6.52], ["Ta", -4.88, -11.41, -8.13], ["Ta", -3.24, -9.75, -9.79], ["Ta", -8.13, -17.89, -1.64], ["Ta", -6.49, -16.27, -3.24], ["Ta", -4.88, -14.64, -4.89], ["Ta", -3.24, -13.03, -6.51], ["Ta", -1.63, -11.4, -8.16], ["Ta", -4.87, -17.87, -1.61], ["Ta", -3.22, -16.24, -3.22], ["Ta", -1.62, -14.64, -4.89], ["Ta", -0.02, -16.25, -3.24], ["Ta", -16.27, -9.79, -6.52], ["Ta", -14.64, -8.12, -8.13], ["Ta", -14.65, -11.37, -4.87], ["Ta", -13.0, -9.74, -6.49], ["Ta", -11.38, -8.12, -8.13], ["Ta", -14.64, -14.64, -1.6], ["Ta", -13.02, -13.01, -3.26], ["Ta", -11.39, -11.39, -4.86], ["Ta", -9.76, -9.76, -6.51], ["Ta", -8.13, -8.11, -8.14], ["Ta", -6.5, -6.49, -9.77], ["Ta", -13.01, -16.26, 0.05], ["Ta", -11.4, -14.64, -1.61], ["Ta", -9.76, -13.01, -3.25], ["Ta", -8.12, -11.39, -4.87], ["Ta", -6.5, -9.77, -6.51], ["Ta", -4.87, -8.14, -8.14], ["Ta", -3.25, -6.51, -9.77], ["Ta", -11.4, -17.89, 1.65], ["Ta", -9.76, -16.28, 0.04], ["Ta", -8.15, -14.64, -1.6], ["Ta", -6.49, -13.03, -3.26], ["Ta", -4.88, -11.38, -4.86], ["Ta", -3.24, -9.76, -6.52], ["Ta", -16.27, -9.74, -3.25], ["Ta", -6.51, -16.26, 0.0], ["Ta", -4.88, -14.63, -1.61], ["Ta", -3.24, -13.02, -3.23], ["Ta", -1.62, -11.4, -4.85], ["Ta", -3.25, -16.26, 0.0], ["Ta", -0.01, -13.02, -3.22], ["Ta", 0.0, -16.24, 0.01], ["Ta", -14.63, -8.12, -4.87], ["Ta", -13.01, -6.5, -6.49], ["Ta", -14.63, -11.38, -1.59], ["Ta", -13.0, -9.73, -3.23], ["Ta", -11.38, -8.12, -4.84], ["Ta", -9.76, -6.49, -6.52], ["Ta", -13.01, -13.0, 0.05], ["Ta", -11.4, -11.38, -1.6], ["Ta", -9.76, -9.75, -3.22], ["Ta", -8.14, -8.13, -4.84], ["Ta", -6.52, -6.48, -6.51], ["Ta", -4.87, -4.87, -8.13], ["Ta", -13.03, -16.25, 3.29], ["Ta", -11.41, -14.63, 1.68], ["Ta", -9.77, -13.03, 0.01], ["Ta", -8.13, -11.38, -1.62], ["Ta", -6.52, -9.75, -3.21], ["Ta", -4.88, -8.13, -4.87], ["Ta", -3.24, -6.49, -6.5], ["Ta", -9.75, -16.25, 3.27], ["Ta", -8.13, -14.61, 1.65], ["Ta", -6.51, -13.01, 0.02], ["Ta", -4.87, -11.38, -1.61], ["Ta", -3.25, -9.74, -3.23], ["Ta", -1.62, -8.12, -4.87], ["Ta", -6.51, -16.26, 3.26], ["Ta", -4.86, -14.63, 1.63], ["Ta", -3.24, -13.02, 0.0], ["Ta", -1.61, -11.39, -1.58], ["Ta", -14.63, -11.38, 1.66], ["Ta", -1.61, -14.6, 1.62], ["Ta", 1.63, -14.6, 1.61], ["Ta", -16.26, -6.47, -3.25], ["Ta", -14.61, -8.11, -1.59], ["Ta", -12.98, -6.48, -3.22], ["Ta", -12.99, -9.75, 0.03], ["Ta", -11.33, -8.11, -1.55], ["Ta", -9.77, -6.5, -3.24], ["Ta", -8.14, -4.88, -4.85], ["Ta", -13.04, -13.02, 3.33], ["Ta", -11.4, -11.38, 1.68], ["Ta", -8.19, -8.11, -1.54], ["Ta", -6.52, -6.5, -3.23], ["Ta", -4.86, -4.85, -4.89], ["Ta", -11.36, -14.62, 4.91], ["Ta", -9.77, -13.02, 3.27], ["Ta", -8.15, -11.38, 1.66], ["Ta", -6.52, -9.75, 0.03], ["Ta", -4.88, -8.11, -1.62], ["Ta", -3.26, -6.5, -3.26], ["Ta", -1.62, -4.85, -4.89], ["Ta", -9.77, -16.25, 6.54], ["Ta", -8.12, -14.64, 4.91], ["Ta", -6.5, -13.0, 3.27], ["Ta", -4.87, -11.36, 1.65], ["Ta", -3.23, -9.73, 0.03], ["Ta", -1.62, -8.1, -1.61], ["Ta", -4.87, -14.65, 4.9], ["Ta", -3.24, -12.98, 3.25], ["Ta", -1.61, -11.38, 1.61], ["Ta", 0.0, -9.7, 0.0], ["Ta", -1.61, -14.62, 4.89], ["Ta", 0.0, -13.03, 3.26], ["Ta", 1.53, -11.4, 1.59], ["Ta", -14.63, -4.84, -1.6], ["Ta", -14.61, -8.11, 1.64], ["Ta", -13.0, -6.5, 0.03], ["Ta", -11.39, -4.85, -1.6], ["Ta", -13.02, -9.72, 3.29], ["Ta", -11.35, -8.11, 1.6], ["Ta", -8.14, -4.87, -1.62], ["Ta", -6.5, -3.24, -3.25], ["Ta", -11.39, -11.42, 4.92], ["Ta", -9.77, -9.74, 3.27], ["Ta", -8.19, -8.12, 1.59], ["Ta", -6.49, -6.49, 0.02], ["Ta", -4.88, -4.87, -1.63], ["Ta", -3.26, -3.24, -3.29], ["Ta", -11.39, -14.61, 8.12], ["Ta", -8.14, -11.38, 4.89], ["Ta", -6.54, -9.74, 3.24], ["Ta", -4.88, -8.11, 1.62], ["Ta", -3.18, -6.43, 0.01], ["Ta", -8.13, -14.65, 8.16], ["Ta", -6.47, -12.98, 6.52], ["Ta", -4.87, -11.37, 4.89], ["Ta", -3.27, -9.73, 3.26], ["Ta", -1.62, -8.13, 1.65], ["Ta", -0.06, -6.39, 0.0], ["Ta", -3.22, -12.98, 6.52], ["Ta", -1.61, -11.35, 4.83], ["Ta", 0.0, -13.01, 6.53], ["Ta", 1.6, -11.36, 4.84], ["Ta", -14.63, -4.85, 1.66], ["Ta", -12.99, -6.47, 3.28], ["Ta", -11.4, -4.85, 1.64], ["Ta", -9.76, -3.25, 0.02], ["Ta", -13.05, -9.75, 6.52], ["Ta", -11.44, -8.13, 4.87], ["Ta", -9.75, -6.5, 3.27], ["Ta", -8.15, -4.87, 1.63], ["Ta", -6.47, -3.25, 0.01], ["Ta", -11.37, -11.42, 8.1], ["Ta", -9.78, -9.74, 6.52], ["Ta", -8.16, -8.14, 4.86], ["Ta", -6.53, -6.51, 3.24], ["Ta", -4.87, -4.9, 1.64], ["Ta", -3.21, -3.29, -0.01], ["Ta", -1.63, -1.62, -1.66], ["Ta", -9.78, -13.03, 9.78], ["Ta", -8.15, -11.4, 8.13], ["Ta", -6.51, -9.76, 6.5], ["Ta", -3.27, -6.55, 3.27], ["Ta", -0.14, -3.32, 0.0], ["Ta", -1.57, -8.16, 4.87], ["Ta", -0.01, -6.49, 3.24], ["Ta", -13.03, -3.27, 3.29], ["Ta", -13.01, -6.49, 6.51], ["Ta", -9.76, -3.26, 3.28], ["Ta", -8.12, -1.63, 1.63], ["Ta", -8.12, -4.88, 4.88], ["Ta", -6.5, -3.25, 3.26], ["Ta", -4.87, -1.65, 1.63], ["Ta", -0.02, -0.04, -0.02]]}, "run_times": ["relaxations with the learned potential PET-MAD, and not DFT, 4 runs (200 atoms): 30 to 104 s each on 4 vCPUs (AMD EPYC).", "PBEsol relaxation, in VASP, 5 runs (200 atoms): 259 to 3,704 s each on 32 vCPUs (AMD EPYC, Intel Xeon).", "r²SCAN single point with optical matrix elements, in VASP, 6 runs (200 atoms): 3,623 to 6,634 s each on 32 vCPUs (AMD EPYC, Intel Xeon).", "PBEsol single point with optical matrix elements, in VASP, 6 runs (200 atoms): 925 to 4,813 s each on 32 vCPUs (AMD EPYC, Intel Xeon).", "LDA single point with optical matrix elements, in VASP, 6 runs (200 atoms): 1,363 to 4,227 s each on 32 vCPUs (AMD EPYC, Intel Xeon)."]}